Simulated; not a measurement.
{"formula": "RuAuZn", "space_group": "P4/nmm", "property": "Bader charges", "method": {"name": "r²SCAN, with Bader's analysis of the density", "program": "our DFT code", "known_error": "In our tests on over 100 crystals, our DFT code's and VASP's mean charges of an element differed by 0.01 e in the median, and by about 0.3 e at most, in perchlorates, where our DFT code's match a calculation with all the electrons."}, "notes": ["A Bader charge is not an oxidation state: in a salt it's usually smaller, and in an alloy it also counts how the atoms share the space.", "Our own script averages the atoms' charges, and gives any maximum of the density on a bond between two like atoms of a non-metal or metalloid to those atoms.", "Electrons between the atoms, as in an electride, count as an atom's unless the density has a maximum there.", "The values leave out spin–orbit coupling."], "structure": {"origin_choice": 2, "cell": {"a": 2.8, "c": 11.422}, "sites": [["Ru", "2c", 0.25, 0.25, 0.071], ["Au", "2c", 0.25, 0.25, 0.3996], ["Zn", "2c", 0.25, 0.25, 0.7703]], "relaxed_in": "r²SCAN", "starting_structure": "a calculated one from the Alexandria database"}, "values": {"mean_charges_e": {"Ru": -0.14, "Au": -0.26, "Zn": 0.4}, "mean_basin_volumes_Å3": {"Ru": 14.8, "Au": 18.4, "Zn": 11.6}}, "ground_state": {"method": "r²SCAN", "program": "our DFT code", "energy_above_hull_meV_per_atom": 43, "magnetic_order": "none"}, "run_times": {"this_property": ["Our DFT code, r²SCAN single point with Bader charges (6 atoms, 972 k-points): 12 s on 4 vCPUs (AMD EPYC)."]}}